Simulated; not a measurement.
{"formula": "Sc6Se2S", "space_group": "P2_1/c", "property": "surface energy and work function", "of": {"face": "(0 1 0)", "terminations": ["half a plane of Sc, with S at 0.23 Å beneath it as cut", "half a plane of Sc, with Se at 0.64 Å beneath it as cut"]}, "method": {"name": "r²SCAN on a slab", "program": "dft", "known_error": "In our r²SCAN tests, work functions were 0.2 eV too low on average and up to 0.7 (37 faces of 16 crystals), and five elements' mean surface energies within 21% of measurement; compounds' are untested."}, "notes": ["The surface stress is rough: in our test on one face of a metal, it went from 0.8 to 1.9 N/m with the mesh and the thickness.", "The cut leaves half of one plane on each side, and a face that ends in a whole plane can have very different values.", "The slab's two sides differ, so its energy and stress are their means, and any pair of numbers is in the order of the terminations.", "The slab is bare and stoichiometric. A learned potential (PET-OMat) chose its cut and starting positions, from which r²SCAN relaxed it, with its middle held. A reconstruction may have been missed, and no other thickness was tried."], "structure": {"cell": {"a": 6.146, "b": 6.764, "c": 10.569, "beta": 121.1}, "sites": [["Sc", "4e", 0.0812, 0.0343, 0.258], ["Sc", "4e", 0.2122, 0.6656, 0.062], ["Sc", "4e", 0.4, 0.1978, 0.0529], ["Se", "4e", 0.3449, 0.1292, 0.7769], ["S", "2a", 0, 0, 0]], "relaxed_in": "r²SCAN", "starting_structure": "a calculated one from the Alexandria database", "slab": {"atoms": 72, "thickness_A": 13.5, "surface_cell": {"a": 9.08, "b": 12.29, "gamma": 85.7}}}, "values": {"mean_surface_energy_J_per_m2": 1.26, "work_function_eV": [3.34, 3.19], "mean_tensile_surface_stress_averaged_over_directions_N_per_m": 1.3, "outer_atoms_move_out_from_slab_middle_A": [{"Sc": -0.36}, {"Sc": -0.28}]}, "ground_state": {"method": "r²SCAN", "program": "dft", "energy_above_hull_meV_per_atom": 64, "magnetic_order": "none"}, "notes_on_the_results": {"notes": ["The cut breaks 24.3 Sc–Sc (3.16 to 3.59 Å), 10.8 Sc–Se (2.69 to 2.81 Å) and 4.5 Sc–S (2.52 to 2.59 Å) bonds per nm², for the two new faces together.", "Another cut of this face gives 1.27 J/m², as the mean of its two sides.", "Another cut of this face gives 1.32 J/m²."]}, "run_times": {"this_property": ["The learned potential PET-OMat, first guess at the structure, which DFT may not use (18 atoms): 17 s on 4 vCPUs (AMD EPYC).", "The learned potential PET-OMat, screening and relaxations of candidate slabs, 3 runs (at most 112 atoms): from 49 s (1 face) to 8.7 min (15 faces) on 16 vCPUs, summing to 11 min.", "r²SCAN relaxation in a fixed cell (72 atoms, 12 k-points, cell with vacuum, 6 steps): 2.6 min on 16 vCPUs (AMD EPYC).", "r²SCAN single point, 3 runs: from 30 s (18 atoms, 600 k-points) to 2.0 min (72 atoms, 24 k-points, cell with vacuum) on 16 vCPUs (AMD EPYC), summing to 3.2 min.", "r²SCAN relaxation in a fixed cell, 5 runs (cell with vacuum): from 67 s (36 atoms, 24 k-points, 6 steps) to 5.1 min (72 atoms, 18 k-points, 6 steps) on 16 vCPUs (AMD EPYC), summing to 15 min.", "r²SCAN single point, 8 runs: from 40 s (18 atoms, 540 k-points) to 5.0 min (72 atoms, 30 k-points, cell with vacuum) on 16 vCPUs (AMD EPYC), summing to 17 min.", "Together these used 13 vCPU-hours.", "These runs were for 6 cuts of its faces together."]}}